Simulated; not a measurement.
{"material": "amorphous Hf₄₂Al₃₄Ta₂₄ oxide", "family": "optical oxide films and glasses", "design": {"base": "Hf", "second": "Ta", "second_percent": 24, "third": "Al", "third_percent": 34, "fourth": null, "fourth_percent": 0}, "nominal_atomic_percent": {"Al": 11.53, "Hf": 14.24, "O": 66.1, "Ta": 8.14}, "method": "One cell of this glass, which learned potentials quenched from the melt and DFT then relaxed. One cell's values scatter about the glass's. Springs kept the hot anions from pairing. So fast a quench leaves more disorder than a real glass has, and the composition may really crystallise or unmix. VASP then calculated the cells in r²SCAN+rVV10 at one k-point, without spin. A cell counts as relaxed if no force is over 0.15 eV/Å. A learned potential proposes how the ions follow a strain or a field, and directions in which it slides are pinned. That can leave one cell's modulus a fifth too high. The moduli are Voigt's averages, an upper bound. Neighbours are counted within 1.32 times the cation's usual distance to its three nearest anions, and their means are over the cations. The mean bond length averages each kind of bond's median. The formation energy is from the elements' crystals and molecules, whose runs had their own cutoff and k-meshes, with no correction. The electrons' responses are plain r²SCAN's. The spectrum is of independent electrons on a finer mesh, with the empty bands raised by HSE06's shift. Tauc's line is fitted where α is 30,000 to 200,000 per cm, and no gap is given where it ends well below the cells' lowest transitions. The index is at 633 nm, from ε∞ in a finite field, with that spectrum's dispersion.", "check_against_measurements": {"summary": "Against measurements on dense films and bulk glasses of oxides and oxynitrides, this method's mean error, and its root-mean-square error in a change, were: density 1% low and 5% (45 cases); Young's modulus 18% low and 21% (29 cases); index 1% high and 3% (34 cases); dielectric constant κ 3% low and 37% (76 cases); Tauc gap 13% low and 23% (31 cases, and 1 with no value). Over amorphous materials of all sorts, they were 1% high and 2% for 50 bond lengths, and 1% high and 13% for 53 coordination numbers. No formation energy or thermal conductivity was compared.", "properties": {"density": {"bar": "met", "least_change_taken_as_resolved": "12%"}, "Young's modulus": {"bar": "missed, with an error in a change of 21% (23% among films), against a bar of 11% and 64% for predicting no change", "least_change_taken_as_resolved": "26%"}, "refractive index": {"bar": "missed, with an error in a change of 4.1% among films, against a bar of 3.5% and 19% for predicting no change", "least_change_taken_as_resolved": "7%"}, "dielectric constant κ": {"bar": "missed, with an error in a change of 37% (45% among films), against a bar of 15% and 90% for predicting no change", "least_change_taken_as_resolved": "57%"}, "Tauc gap": {"bar": "missed, with an error in a change of 23%, against a bar of 9% and 39% for predicting no change", "least_change_taken_as_resolved": "26%"}, "mean bond length": {"bar": "missed, with an error in a change of 2.7% among films, against a bar of 2% and 22% for predicting no change", "least_change_taken_as_resolved": "4%"}, "mean coordination number": {"bar": "missed, with an error in a change of 13% (15% among films), against a bar of 10% and 69% for predicting no change", "least_change_taken_as_resolved": "17%"}}}, "atoms_in_the_cell": {"Al": 12, "Hf": 14, "O": 66, "Ta": 8}, "density_g_per_cm3": 7.239, "youngs_modulus_gpa": 128.073, "mean_coordination": 5.529, "mean_bond_length_angstrom": 1.988, "formation_energy_ev_per_atom": -3.366, "static_dielectric_constant": 14.223, "refractive_index": 1.973, "tauc_gap_ev": 4.83, "bulk_modulus_gpa": 113.918, "shear_modulus_gpa": 48.785, "electronic_dielectric_constant": 3.781, "hse06_gap_between_levels_at_gamma_ev": 4.688, "failures": [], "structure_from_the_learned_potential": {"cubic_cell_side_angstrom": 10.709, "positions_angstrom": {"Al": [[4.397, 6.26, 10.432], [9.28, 1.624, 2.518], [7.332, 6.552, 0.395], [1.031, 7.909, 4.389], [8.503, 4.078, 1.799], [4.564, 3.038, 6.044], [8.814, 4.103, 9.587], [7.728, 8.201, 8.174], [7.346, 0.332, 4.696], [5.794, 4.882, 7.883], [8.759, 6.919, 3.121], [0.451, 5.251, 0.702]], "Hf": [[3.318, 10.13, 10.172], [3.109, 3.2, 9.175], [6.148, 7.823, 5.252], [10.622, 1.203, 5.18], [5.173, 0.576, 7.665], [1.298, 10.248, 1.886], [0.306, 1.898, 10.34], [0.021, 4.752, 3.938], [0.478, 3.679, 7.067], [3.2, 4.165, 1.558], [6.002, 4.774, 4.136], [9.457, 8.557, 0.246], [2.775, 10.539, 5.428], [0.485, 9.79, 7.604]], "O": [[4.998, 9.698, 8.958], [7.442, 4.548, 8.389], [2.253, 6.502, 4.378], [3.884, 4.563, 5.499], [5.699, 6.731, 0.698], [3.628, 7.834, 9.84], [8.643, 7.242, 6.966], [3.799, 1.268, 9.096], [9.132, 4.692, 5.335], [2.359, 9.401, 8.439], [4.025, 2.597, 2.49], [9.662, 10.5, 6.387], [7.042, 0.829, 6.425], [4.909, 3.372, 7.785], [9.803, 4.769, 8.138], [6.487, 5.49, 6.295], [8.824, 2.24, 9.502], [4.2, 4.419, 10.491], [3.989, 0.069, 3.939], [6.772, 1.216, 8.835], [7.975, 7.501, 9.747], [8.12, 2.274, 1.324], [4.293, 5.296, 3.098], [2.403, 6.994, 7.838], [1.362, 0.728, 6.573], [8.244, 10.322, 0.304], [3.184, 6.419, 1.186], [1.383, 8.904, 5.792], [1.654, 0.454, 10.676], [0.739, 3.09, 5.083], [7.186, 9.33, 4.868], [10.247, 7.095, 4.082], [2.06, 8.522, 3.05], [10.664, 8.321, 8.972], [10.325, 9.271, 1.853], [1.674, 5.552, 10.035], [0.809, 5.459, 5.971], [1.329, 4.769, 2.238], [6.177, 8.082, 7.358], [9.678, 3.215, 3.078], [7.006, 4.262, 2.658], [1.25, 0.313, 3.904], [2.441, 4.322, 7.529], [10.635, 1.158, 1.551], [4.91, 6.186, 8.633], [7.949, 4.893, 0.23], [4.913, 7.982, 3.615], [3.583, 10.355, 1.475], [8.955, 0.793, 4.02], [3.917, 1.443, 6.261], [10.209, 3.871, 0.123], [1.782, 8.788, 0.341], [5.642, 0.953, 0.636], [4.285, 9.66, 6.564], [8.237, 7.585, 1.57], [9.623, 2.278, 6.809], [6.448, 0.788, 3.25], [7.308, 6.587, 4.14], [2.145, 2.968, 0.292], [1.16, 2.664, 8.669], [4.192, 7.137, 6.134], [5.947, 3.048, 5.018], [8.238, 9.818, 8.343], [10.37, 0.451, 8.857], [10.688, 6.913, 0.328], [9.498, 5.473, 2.38]], "Ta": [[4.768, 0.885, 2.47], [2.688, 5.819, 6.285], [7.353, 1.139, 10.687], [4.222, 8.105, 7.912], [3.474, 7.091, 2.923], [8.591, 0.877, 7.786], [1.539, 7.447, 9.731], [8.422, 5.43, 6.837]]}}, "structure_relaxed_by_dft": {"cubic_cell_side_angstrom": 10.691, "positions_angstrom": {"Al": [[4.393, 6.249, 10.416], [9.245, 1.618, 2.515], [7.312, 6.552, 0.4], [1.039, 7.887, 4.378], [8.511, 4.065, 1.765], [4.562, 3.031, 6.011], [8.79, 4.098, 9.563], [7.727, 8.188, 8.155], [7.332, 0.337, 4.68], [5.78, 4.869, 7.863], [8.764, 6.902, 3.1], [0.384, 5.261, 0.768]], "Hf": [[3.312, 10.116, 10.151], [3.097, 3.19, 9.155], [6.156, 7.806, 5.249], [10.611, 1.199, 5.166], [5.158, 0.582, 7.647], [1.293, 10.228, 1.879], [0.303, 1.894, 10.334], [0.038, 4.734, 3.94], [0.478, 3.678, 7.059], [3.178, 4.155, 1.543], [5.999, 4.768, 4.115], [9.429, 8.57, 0.23], [2.774, 10.515, 5.42], [0.489, 9.774, 7.596]], "O": [[4.998, 9.677, 8.944], [7.428, 4.517, 8.355], [2.272, 6.502, 4.368], [3.889, 4.559, 5.484], [5.68, 6.722, 0.723], [3.62, 7.817, 9.83], [8.641, 7.234, 6.95], [3.778, 1.258, 9.067], [9.123, 4.654, 5.323], [2.373, 9.386, 8.406], [4.002, 2.6, 2.508], [9.65, 10.484, 6.384], [7.033, 0.827, 6.409], [4.895, 3.355, 7.762], [9.787, 4.766, 8.137], [6.467, 5.486, 6.28], [8.8, 2.237, 9.487], [4.192, 4.408, 10.465], [3.993, 0.064, 3.936], [6.758, 1.219, 8.812], [7.956, 7.485, 9.728], [8.094, 2.279, 1.326], [4.284, 5.29, 3.079], [2.391, 6.975, 7.843], [1.358, 0.727, 6.563], [8.183, 10.3, 0.341], [3.157, 6.402, 1.161], [1.384, 8.876, 5.789], [1.645, 0.445, 10.655], [0.758, 3.085, 5.077], [7.185, 9.318, 4.858], [10.249, 7.05, 4.064], [2.06, 8.514, 3.046], [10.644, 8.308, 8.967], [10.298, 9.252, 1.85], [1.629, 5.507, 10.053], [0.804, 5.453, 5.958], [1.336, 4.759, 2.254], [6.177, 8.071, 7.348], [9.671, 3.207, 3.07], [7.021, 4.286, 2.635], [1.254, 0.31, 3.898], [2.439, 4.326, 7.524], [10.601, 1.147, 1.55], [4.906, 6.178, 8.621], [7.925, 4.898, 0.21], [4.923, 7.966, 3.615], [3.574, 10.328, 1.477], [8.94, 0.793, 4.022], [3.902, 1.445, 6.238], [10.161, 3.854, 0.16], [1.78, 8.775, 0.344], [5.584, 1.0, 0.612], [4.285, 9.646, 6.551], [8.224, 7.576, 1.565], [9.612, 2.275, 6.803], [6.453, 0.783, 3.219], [7.329, 6.567, 4.139], [2.139, 2.942, 0.29], [1.15, 2.658, 8.657], [4.184, 7.135, 6.125], [5.955, 3.035, 4.994], [8.242, 9.8, 8.352], [10.353, 0.448, 8.853], [10.66, 6.924, 0.344], [9.526, 5.462, 2.328]], "Ta": [[4.755, 0.891, 2.461], [2.687, 5.816, 6.271], [7.317, 1.148, 10.677], [4.215, 8.098, 7.904], [3.484, 7.089, 2.896], [8.574, 0.886, 7.781], [1.527, 7.404, 9.739], [8.408, 5.417, 6.816]]}}, "run_times": ["melt and quench on the learned potential PET-MAD-S 1.6 (with VASP's single points, to correct its pressure), 6 runs (100 to 103 atoms): 6,403 to 7,068 s each on 4 vCPUs (AMD EPYC).", "r²SCAN+rVV10 relaxation in VASP, 6 runs (100 to 103 atoms): 319 to 716 s each on 16 vCPUs (AMD EPYC, Intel Xeon).", "r²SCAN response to a field in VASP, 4 runs (100 to 103 atoms): 812 to 1,871 s each on 16 vCPUs (AMD EPYC, Intel Xeon).", "r²SCAN+rVV10 force constants in VASP, 4 runs (100 to 103 atoms): 735 to 904 s each on 16 vCPUs (AMD EPYC).", "r²SCAN+rVV10 elastic constants in VASP, 5 runs (100 to 103 atoms): 893 to 1,681 s each on 16 vCPUs (AMD EPYC).", "HSE06 levels in VASP, 4 runs (100 to 103 atoms): 179 to 227 s each on 16 vCPUs (AMD EPYC, Intel Xeon).", "r²SCAN optical spectrum in VASP, 4 runs (100 to 103 atoms): 472 to 855 s each on 16 vCPUs (AMD EPYC, Intel Xeon).", "r²SCAN+rVV10 elastic constants in VASP, with no result: 993 s on 16 vCPUs (AMD EPYC)."]}